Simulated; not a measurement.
{"formula": "C5H16Cl2O9P2Zn", "space_group": "P-1", "property": "electric field gradients and quadrupole couplings", "method": {"name": "r²SCAN+rVV10", "program": "dft", "known_error": "In our tests on 74 crystals, 83 quadrupole couplings of various elements lay typically 10% from the measured ones, and within 25% four times in five, though small ones can be far off."}, "notes": ["The gradients are for atoms at rest. Vzz is the tensor's principal value of largest size. A coupling is the size of eQVzz/h, for the isotope's tabulated quadrupole moment Q (Stone, IAEA, INDC(NDS)-0833, 2021). A site's number counts its element's sites in the structure's order.", "Our tests had no ²H. Where water or a CH₃, NH₃ or NH₄ group turns, a measured coupling is an average, and can be far smaller.", "The remaining notes are on the crystal's structure and ground state.", "The gap in r²SCAN+rVV10 is typically 20 to 30% too narrow, by our tests."], "caution": "Some of these results are doubtful; see the notes after them.", "structure": {"cell": {"a": 7.259, "b": 8.28, "c": 11.624, "alpha": 95.6, "beta": 98.31, "gamma": 92.41}, "sites": [["Zn", "1a", 0, 0, 0], ["Zn", "1e", 0.5, 0.5, 0], ["H", "2i", 0.0118, 0.3092, 0.1524], ["H", "2i", 0.0593, 0.2509, 0.3593], ["H", "2i", 0.0811, 0.4612, 0.4071], ["H", "2i", 0.1536, 0.5899, 0.7723], ["H", "2i", 0.2529, 0.3703, 0.3314], ["H", "2i", 0.2376, 0.6787, 0.4989], ["H", "2i", 0.3128, 0.0174, 0.1461], ["H", "2i", 0.2972, 0.5545, 0.1685], ["H", "2i", 0.3279, 0.1737, 0.0871], ["H", "2i", 0.3312, 0.7807, 0.9295], ["H", "2i", 0.3668, 0.9666, 0.5398], ["H", "2i", 0.4136, 0.6199, 0.6072], ["H", "2i", 0.477, 0.6674, 0.1922], ["H", "2i", 0.4783, 0.8049, 0.0411], ["H", "2i", 0.4736, 0.6928, 0.4778], ["H", "2i", 0.462, 0.0919, 0.3486], ["C", "2i", 0.0056, 0.599, 0.7773], ["C", "2i", 0.1041, 0.3698, 0.3373], ["C", "2i", 0.1097, 0.1784, 0.7404], ["C", "2i", 0.3798, 0.7064, 0.5432], ["C", "2i", 0.3989, 0.8777, 0.6022], ["P", "2i", 0.0611, 0.3159, 0.8687], ["P", "2i", 0.2715, 0.0231, 0.789], ["O", "2i", 0.0576, 0.7832, 0.0659], ["O", "2i", 0.0676, 0.556, 0.1902], ["O", "2i", 0.1835, 0.9451, 0.8806], ["O", "2i", 0.2384, 0.105, 0.1183], ["O", "2i", 0.2414, 0.3939, 0.9308], ["O", "2i", 0.2638, 0.8883, 0.6825], ["O", "2i", 0.4314, 0.5556, 0.1659], ["O", "2i", 0.4505, 0.7418, 0.9632], ["O", "2i", 0.4635, 0.105, 0.8212], ["Cl", "2i", 0.107, 0.9186, 0.3312], ["Cl", "2i", 0.2096, 0.2915, 0.6383]], "relaxed_in": "r²SCAN+rVV10", "starting_structure": "a measured one from the Crystallography Open Database"}, "values": {"sites": {"Zn1": {"Vzz_1e21_V_per_m2": 1.8, "asymmetry": 0.86, "isotope": "67Zn", "quadrupole_coupling_size_MHz": 5.32, "highest_NQR_line_MHz": 1.44}, "Zn2": {"Vzz_1e21_V_per_m2": -2.44, "asymmetry": 0.66, "isotope": "67Zn", "quadrupole_coupling_size_MHz": 7.2, "highest_NQR_line_MHz": 2.02}, "H1": {"Vzz_1e21_V_per_m2": 2.71, "asymmetry": 0.08, "isotope": "2H", "quadrupole_coupling_size_MHz": 0.187, "highest_NQR_line_MHz": 0.144}, "H2": {"Vzz_1e21_V_per_m2": 2.81, "asymmetry": 0.03, "isotope": "2H", "quadrupole_coupling_size_MHz": 0.194, "highest_NQR_line_MHz": 0.147}, "H3": {"Vzz_1e21_V_per_m2": 2.83, "asymmetry": 0.03, "isotope": "2H", "quadrupole_coupling_size_MHz": 0.196, "highest_NQR_line_MHz": 0.148}, "H4": {"Vzz_1e21_V_per_m2": 2.69, "asymmetry": 0.09, "isotope": "2H", "quadrupole_coupling_size_MHz": 0.186, "highest_NQR_line_MHz": 0.144}, "H5": {"Vzz_1e21_V_per_m2": 2.81, "asymmetry": 0.03, "isotope": "2H", "quadrupole_coupling_size_MHz": 0.194, "highest_NQR_line_MHz": 0.147}, "H6": {"Vzz_1e21_V_per_m2": 2.82, "asymmetry": 0.03, "isotope": "2H", "quadrupole_coupling_size_MHz": 0.195, "highest_NQR_line_MHz": 0.148}, "H7": {"Vzz_1e21_V_per_m2": 3.75, "asymmetry": 0.1, "isotope": "2H", "quadrupole_coupling_size_MHz": 0.259, "highest_NQR_line_MHz": 0.201}, "H8": {"Vzz_1e21_V_per_m2": 3.46, "asymmetry": 0.12, "isotope": "2H", "quadrupole_coupling_size_MHz": 0.239, "highest_NQR_line_MHz": 0.187}, "H9": {"Vzz_1e21_V_per_m2": 3.64, "asymmetry": 0.11, "isotope": "2H", "quadrupole_coupling_size_MHz": 0.251, "highest_NQR_line_MHz": 0.195}, "H10": {"Vzz_1e21_V_per_m2": 3.58, "asymmetry": 0.1, "isotope": "2H", "quadrupole_coupling_size_MHz": 0.247, "highest_NQR_line_MHz": 0.192}, "H11": {"Vzz_1e21_V_per_m2": 2.71, "asymmetry": 0.08, "isotope": "2H", "quadrupole_coupling_size_MHz": 0.187, "highest_NQR_line_MHz": 0.144}, "H12": {"Vzz_1e21_V_per_m2": 2.77, "asymmetry": 0.03, "isotope": "2H", "quadrupole_coupling_size_MHz": 0.191, "highest_NQR_line_MHz": 0.145}, "H13": {"Vzz_1e21_V_per_m2": 3.71, "asymmetry": 0.11, "isotope": "2H", "quadrupole_coupling_size_MHz": 0.256, "highest_NQR_line_MHz": 0.199}, "H14": {"Vzz_1e21_V_per_m2": 3.06, "asymmetry": 0.12, "isotope": "2H", "quadrupole_coupling_size_MHz": 0.211, "highest_NQR_line_MHz": 0.165}, "H15": {"Vzz_1e21_V_per_m2": 2.82, "asymmetry": 0.03, "isotope": "2H", "quadrupole_coupling_size_MHz": 0.195, "highest_NQR_line_MHz": 0.147}, "H16": {"Vzz_1e21_V_per_m2": 2.67, "asymmetry": 0.09, "isotope": "2H", "quadrupole_coupling_size_MHz": 0.184, "highest_NQR_line_MHz": 0.142}, "C1": {"Vzz_1e21_V_per_m2": 5.95, "asymmetry": 0.16}, "C2": {"Vzz_1e21_V_per_m2": 0.75, "asymmetry": 0.53}, "C3": {"Vzz_1e21_V_per_m2": -4.75, "asymmetry": 0.64}, "C4": {"Vzz_1e21_V_per_m2": 0.74, "asymmetry": 0.39}, "C5": {"Vzz_1e21_V_per_m2": 5.19, "asymmetry": 0.08}, "P1": {"Vzz_1e21_V_per_m2": -4.44, "asymmetry": 0.76}, "P2": {"Vzz_1e21_V_per_m2": -3.9, "asymmetry": 0.73}, "O1": {"Vzz_1e21_V_per_m2": 8.23, "asymmetry": 0.36, "isotope": "17O", "quadrupole_coupling_size_MHz": 5.09, "highest_NQR_line_MHz": 1.49}, "O2": {"Vzz_1e21_V_per_m2": 14.7, "asymmetry": 0.65, "isotope": "17O", "quadrupole_coupling_size_MHz": 9.09, "highest_NQR_line_MHz": 2.55}, "O3": {"Vzz_1e21_V_per_m2": 8.4, "asymmetry": 0.34, "isotope": "17O", "quadrupole_coupling_size_MHz": 5.2, "highest_NQR_line_MHz": 1.53}, "O4": {"Vzz_1e21_V_per_m2": -13.9, "asymmetry": 0.72, "isotope": "17O", "quadrupole_coupling_size_MHz": 8.6, "highest_NQR_line_MHz": 2.38}, "O5": {"Vzz_1e21_V_per_m2": 9.1, "asymmetry": 0.08, "isotope": "17O", "quadrupole_coupling_size_MHz": 5.63, "highest_NQR_line_MHz": 1.69}, "O6": {"Vzz_1e21_V_per_m2": 15.6, "asymmetry": 0.49, "isotope": "17O", "quadrupole_coupling_size_MHz": 9.66, "highest_NQR_line_MHz": 2.78}, "O7": {"Vzz_1e21_V_per_m2": -12.9, "asymmetry": 0.76, "isotope": "17O", "quadrupole_coupling_size_MHz": 7.99, "highest_NQR_line_MHz": 2.2}, "O8": {"Vzz_1e21_V_per_m2": -11.9, "asymmetry": 0.79, "isotope": "17O", "quadrupole_coupling_size_MHz": 7.39, "highest_NQR_line_MHz": 2.02}, "O9": {"Vzz_1e21_V_per_m2": 7.51, "asymmetry": 0.11, "isotope": "17O", "quadrupole_coupling_size_MHz": 4.65, "highest_NQR_line_MHz": 1.39}, "Cl1": {"Vzz_1e21_V_per_m2": 38.9, "asymmetry": 0.02, "Vzz_axis": "towards a neighbouring C", "isotope": "35Cl", "quadrupole_coupling_size_MHz": 76.9, "highest_NQR_line_MHz": 38.4}, "Cl2": {"Vzz_1e21_V_per_m2": 37.8, "asymmetry": 0.01, "Vzz_axis": "towards a neighbouring C", "isotope": "35Cl", "quadrupole_coupling_size_MHz": 74.6, "highest_NQR_line_MHz": 37.3}}}, "ground_state": {"method": "r²SCAN+rVV10", "program": "dft", "energy_above_hull_meV_per_atom": 146, "magnetic_order": "none"}, "notes_on_the_results": {"notes": ["By Löwdin's projections, Cl1's p orbital along the axis of Vzz holds 1.24 electrons, and the two across it 1.95 each on average; Cl2's p orbital along the axis of Vzz holds 1.25 electrons, and the two across it 1.94 each on average. These counts move charge from anions to cations, so they compare only between sites with like neighbours, and to about 0.03 electron. In our tests such counts followed large changes of a gradient, but not always those of about 10%.", "Where the asymmetry is near 1, Vzz's sign and axis say little."]}, "run_times": {"this_property": ["r²SCAN+rVV10 single point with electric field gradients (70 atoms, 60 k-points): 38 s on 16 vCPUs (AMD EPYC).", "r²SCAN+rVV10 single point (70 atoms, 60 k-points): 57 s on 16 vCPUs (AMD EPYC).", "Together these used 25 vCPU-minutes."]}}